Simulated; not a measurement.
{"formula": "Ag8GeS6", "space_group": "Pna2_1", "property": "the band gap in LAK, TASK, mTASK or HLE17, semilocal stand-ins for a hybrid", "method": {"name": "a meta-GGA made for gaps, starting from the crystal as relaxed in r²SCAN", "program": "VASP 6.6.1", "settings": {"functional": "TASK"}, "run_in": "TASK", "in_general": "Each meta-GGA is self-consistent on the ground state's structure and magnetic order, without spin–orbit coupling. Against measured gaps, our mean signed errors for s–p semiconductors and for insulators over 4.5 eV were: TASK +0.1 and −0.5 eV, mTASK +0.4 and +0.5, LAK −0.2 and −2.4, HLE17 −0.3 and −1.7, and r²SCAN −0.6 and −2.5. All were low for oxides with empty d shells, and TASK averaged −0.7 in oxides and fluorides. VASP gives the levels, and our own scripts find the band edges. Any check in GPAW calls Libxc through a wrapper of our own for LAK and HLE17, and makes some of its PAW files afresh."}, "structure": {"cell": {"a": 15.187, "b": 7.489, "c": 10.618}, "sites": [["Ag", "4a", 0.0137, 0.0175, 0], ["Ag", "4a", 0.059, 0.2337, 0.2236], ["Ag", "4a", 0.0683, 0.5725, 0.9048], ["Ag", "4a", 0.0911, 0.6064, 0.5825], ["Ag", "4a", 0.1324, 0.2698, 0.7582], ["Ag", "4a", 0.2234, 0.0057, 0.9714], ["Ag", "4a", 0.2305, 0.8765, 0.5755], ["Ag", "4a", 0.2407, 0.6353, 0.7945], ["Ge", "4a", 0.1234, 0.7317, 0.2372], ["S", "4a", 0.004, 0.7274, 0.1164], ["S", "4a", 0.1139, 0.8259, 0.7549], ["S", "4a", 0.1204, 0.2709, -0.0056], ["S", "4a", 0.1217, 0.4942, 0.3631], ["S", "4a", 0.1276, 0.9727, 0.3612], ["S", "4a", 0.2402, 0.7286, 0.1125]], "relaxed_in": "r²SCAN", "starting_structure": "a measured one from the Crystallography Open Database"}, "values": {"band_gap_in_TASK_in_eV": 1.54, "excess_of_the_least_direct_gap_over_the_band_gap_in_TASK_in_eV": 0}, "notes_on_the_results": {"notes": ["Band gap in TASK, by VASP, on the structure that r²SCAN gave: 1.54 eV, direct, at Γ.", "Band gap in r²SCAN itself, by our DFT code in the ground state: 0.95 eV, direct, at Γ."]}, "run_times": {"this_calculation": ["VASP, TASK ground state and band-edge search (60 atoms, 16 k-points): 3.7 h on 60 vCPUs (AMD EPYC)."]}}